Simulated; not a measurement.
{"what": "Modifying a surface, as before an etch: added Br, on bare InP(110)", "coverage": "4 Br atoms in the cell, which is 2.7 per nm², or 2/3 for each (1×1) cell of the unreconstructed face", "series": "The coverage changes, through 2, 4, 6, 8, 12, 16, 18 and 24 in the cell.", "method": "Plane-wave PAW DFT in our DFT code, with a smooth cutoff centred on 570 eV, a Γ-centred 3×3 mesh, a dipole correction, and Gaussian smearing of 0.02 eV, extrapolated to zero. Slabs and gases were relaxed in r²SCAN+rVV10. RPBE, rev-vdW-DF2 and HSE06 are single points on the r²SCAN+rVV10 structures and lattice, and of those only rev-vdW-DF2 has dispersion. The cell keeps the untreated lattice, so a modified layer can be strained. Energies have no zero-point, thermal or spin–orbit terms, and none is a barrier. Each slab's energy had a search for lower electronic states, spin-polarised ones included (a lighter one in HSE06). Each gas is the lowest of a few shapes, in each functional's own lowest spin, which needn't be the measured ground state.", "starting_surface": "In₃₀P₃₀, over 147.0 Å². The slab was cut from the bulk crystal, with 5 atomic layers and a bare, relaxed back. The lowest 2 are held.", "search": "Basin hopping with short anneals, on the learned potentials PET-MAD-XS and PET-MAD-S (1.6), which have no spin, tried 4,658 structures, with the added atoms on the surface, in its bonds and beneath it. From the lowest, 400 more were tried on another learned potential. The lowest structures on like materials and with other added elements were also tried here, first on a learned potential. The structure shown was missed by this coverage's own search, and made from the lowest with another element in the added one's place. The surface's own atoms could move, but none was added or lost. A structure didn't count if a molecule had come off, if two like added atoms had bonded, if one lay among the held atoms, or if it stood over 6 Å above the starting top. DFT calculated 22 of them and relaxed 11, with PET-MAD-S choosing the optimiser's steps. The lowest in this cell needn't be the real surface's form, nor one that it can reach.", "known_errors": "This kind's check against measurements passed for structures, and missed for energies and levels. In r²SCAN+rVV10, 25 bond lengths of adatoms on metals, Si and Ge were off by a mean 1.3% (0.03 Å), and the commonest site was right in all 30 layers, though for I on Ni(100) the lowest structure was a rebuilt one, and not the measured overlayer. It overbound H, O, Cl and I on metals by a mean 12% of the bond to the free atom (0.41 eV in 14 cases, against a mark of 8%), and by 28% in the four with a halogen. On those 14, rev-vdW-DF2 erred by 12% and RPBE by 5%. They take the lowest calculated coverage, which can be below the measured one. In r²SCAN+rVV10, eight changes of a work function, ionisation energy or electron affinity were off by a mean 38% (0.51 eV, against a mark of 25%), and 11 of 12 measured signs were right. The largest error was 87% (2.6 eV), for O on diamond, where the search found a rebuilt layer that the real surface needn't have. No binding energy was checked on a semiconductor. Against nine measured enthalpies of reactions among main-group gases, the bare electronic energies were off by a mean 2% (0.16 eV) in r²SCAN+rVV10, 8% in RPBE, 5% in rev-vdW-DF2 and 2% in HSE06. Against four of tungsten's fluorides, which also lack spin–orbit coupling, r²SCAN+rVV10 overbound by a mean 7% (0.9 eV). Removal energies haven't been checked against measurements, and aren't etch rates. They can jump by several eV between coverages, with how well the hole heals. Of about 1,600 whose remaining atoms another calculation also reached, a fifth were over 10% lower with the rest in its lowest known form. RPBE's removal energies can be far below the others'. In one test each on Si, TiN and HfO₂, relaxing the slabs in RPBE at its own volume raised them by 1, 5 and 19% (up to 0.65 eV), which closed under a fifth of that difference. A second search, twice as hard and from another seed, ended over 0.05 eV a cell above or below the first in 3 of 78 plain overlayers, and in 33 of 76 rebuilt layers. Those 33 differed by a median 3% of the mean reaction energy (0.04 eV), and four by over 10%. On the same structures and one k-point, VASP differed from our DFT code by a mean 0.7% in both 173 reaction energies (0.01 eV) and 100 removal energies (0.03 eV). Lower structures can still have been missed. A rebuilt layer's shift of levels depends on the structure that its search ended in, which all the methods share. In 76 such layers a second search moved it by a mean 22% (0.24 eV) in r²SCAN+rVV10, and by up to 2 eV, with a change of sign. It moved 78 plain overlayers' shifts by a mean 4%, and seven of those by 0.05 to 0.5 eV.", "lowest_structure_in_r²SCAN+rVV10": "Back bonds broken in the cell: 4. Added atoms that lie beneath a neighbour: 0. Atoms other than H, N, O, S and halogens that lie over 1.2 Å from the starting places that they best match: 1 In (up to 3.5 Å; 1 lifted by over 1.5 Å, and at most 1.7) and 1 P (up to 3.2 Å). New bonds among the surface's own atoms: 2 P–P and 1 In–P.", "reaction_energies_eV (negative is downhill)": [{"reaction": "1/2 Br₂(g) → Br(surface)", "mean_from_the_starting_surface": {"r²SCAN+rVV10": -1.82, "RPBE": -1.33, "rev-vdW-DF2": -1.65, "HSE06": -1.56}, "methods_on_its_sign": "they agree", "mean_from_2_to_4_in_the_cell": {"r²SCAN+rVV10": -2.09, "RPBE": -1.47, "rev-vdW-DF2": -1.83, "HSE06": -1.8}}, {"reaction": "Br(g) → Br(surface)", "mean_from_the_starting_surface": {"r²SCAN+rVV10": -2.99, "RPBE": -2.45, "rev-vdW-DF2": -2.89, "HSE06": -2.7}, "methods_on_its_sign": "they agree"}, {"reaction": "HBr(g) → Br(surface) + 1/2 H₂(g)", "mean_from_the_starting_surface": {"r²SCAN+rVV10": -1.3, "RPBE": -0.85, "rev-vdW-DF2": -1.21, "HSE06": -1.02}, "methods_on_its_sign": "they agree"}], "taking_off_an_atom": {"about": "The energy to take one atom of the surface into the gas, alone or with ligands from within 5 Å. PET-MAD-S ranked up to 12 unlike atoms that have enough within that reach, mostly with only their own and the nearest others, and DFT relaxed what the easiest of those left behind. That had no further search, so each value is an upper bound on its reaction's energy in this cell. A lone atom was taken from a modified site. Bonds and moves are net changes, since a like atom can drop into the hole. Only these products were tried.", "from_this_surface": [{"leaves_as": "InBr(g)", "its_unpaired_electrons_in_r²SCAN+rVV10": 0, "energy_eV": {"r²SCAN+rVV10": 2.67, "RPBE": 1.43, "rev-vdW-DF2": 2.07, "HSE06": 2.27}, "methods_on_the_sign": "they agree", "bonds_cut": {"In–P": 2, "In–Br": 1}, "its_ligands": "It had 1 of its 1 ligand already. For this product no atom was tried with its neighbours' ligands, which could cost less.", "atoms_tried": 2, "largest_move_of_the_rest_Å": 0.6}, {"leaves_as": "InBr₃(g)", "its_unpaired_electrons_in_r²SCAN+rVV10": 0, "energy_eV": {"r²SCAN+rVV10": 5.22, "RPBE": 3.08, "rev-vdW-DF2": 4.58, "HSE06": 4.35}, "methods_on_the_sign": "they agree", "bonds_cut": {"In–P": 2, "In–Br": 3}, "net_bonds_gained_by_the_rest": {"In–P": 1}, "its_ligands": "It had 2 of its 3 ligands, and took 1 from other atoms.", "atoms_tried": 1, "largest_move_of_the_rest_Å": 1.34, "with_the_rest_in_its_lowest_known_form": {"about": "Another calculation reached a lower structure of the remaining atoms, by taking InBr off the surface with added Br (2 in the cell). Getting there from this one may take several hops, which weren't calculated.", "energy_eV": {"r²SCAN+rVV10": 4.15, "RPBE": 2.49, "rev-vdW-DF2": 3.64, "HSE06": 3.45}}}, {"leaves_as": "PBr₃(g)", "its_unpaired_electrons_in_r²SCAN+rVV10": 0, "energy_eV": {"r²SCAN+rVV10": 4.75, "RPBE": 3.02, "rev-vdW-DF2": 3.98, "HSE06": 4.03}, "methods_on_the_sign": "they agree", "bonds_cut": {"P–P": 2, "In–P": 1, "In–Br": 4}, "net_bonds_gained_by_the_rest": {"In–P": 1}, "its_ligands": "It had none of its 3 ligands, and took 3 from other atoms.", "atoms_tried": 2, "largest_move_of_the_rest_Å": 2.14}], "from_the_starting_surface": [{"leaves_as": "In(g)", "its_unpaired_electrons_in_r²SCAN+rVV10": 1, "energy_eV": {"r²SCAN+rVV10": 5.54, "RPBE": 4.17, "rev-vdW-DF2": 4.62, "HSE06": 5.3}, "methods_on_the_sign": "they agree", "bonds_cut": {"In–P": 3}, "net_bonds_gained_by_the_rest": {"P–P": 2, "In–P": -2}, "atoms_tried": 2, "largest_move_of_the_rest_Å": 1.55, "with_the_rest_in_its_lowest_known_form": {"about": "Another calculation reached a lower structure of the remaining atoms, by taking InO off the surface with added O (1 in the cell). Getting there from this one may take several hops, which weren't calculated.", "energy_eV": {"r²SCAN+rVV10": 5.02, "RPBE": 3.9, "rev-vdW-DF2": 4.41, "HSE06": 4.75}}}]}, "the_modified_layer": {"about": "All in r²SCAN+rVV10, as means over each group. For the surface's own atoms, two numbers are the values before and after the modification. Bonds are judged by distance. A back bond joins two of the starting surface's atoms, other than H and terminal groups, and counts as broken once it's 25% longer or another atom has gone into it. ICOHP (more negative for a stronger covalent bond, and not a bond energy) and the bond order ICOBI come from our DFT code's own, still provisional projection, and compare only between bonds of the same elements. Bader's charges are left out where their basins are in doubt. Löwdin's depend on the projection, and show only trends.", "added_atoms": [{"atoms": "2 Br, bonded to 2 In", "height_over_those_Å": 1.29, "Bader_charge_e": -0.55, "Löwdin_charge_e": -0.15, "Br–In": {"length_Å": 2.696, "range_Å": [2.64, 2.78], "ICOHP_eV": -3.42, "ICOBI": 0.55}}, {"atoms": "2 Br, bonded to 1 In", "height_over_those_Å": 2.04, "Bader_charge_e": -0.53, "Löwdin_charge_e": -0.26, "Br–In": {"length_Å": 2.49, "ICOHP_eV": -5.42, "ICOBI": 0.9}}], "lowest_and_highest_added_atom_over_the_starting_top_Å": [-0.14, 3.21], "mean_distance_to_the_nearest_like_added_atom_Å": {"Br": 4.06}, "the_surface's_atoms": [{"atoms": "2 In, bonded to 1 Br of the added atoms", "rise_Å": 0.02, "Bader_charge_e": [0.9, 1.01], "change_of_Löwdin_charge_e": 0.01, "back_bonds_an_atom": {"before": 3.5, "kept": 3.0, "broken": 0.5}, "kept_back_bonds": {"to": "P", "length_Å": [2.538, 2.531], "ICOHP_eV": [-4.62, -4.59], "ICOBI": [0.831, 0.811]}}, {"atoms": "1 In, bonded to 2 Br of the added atoms", "rise_Å": 0.43, "Bader_charge_e": [0.87, 1.12], "change_of_Löwdin_charge_e": 0.04, "back_bonds_an_atom": {"before": 3.0, "kept": 2.0, "broken": 1.0}, "kept_back_bonds": {"to": "P", "length_Å": [2.514, 2.524], "ICOHP_eV": [-4.81, -4.63], "ICOBI": [0.883, 0.826]}}, {"atoms": "1 lifted In, bonded to 2 Br of the added atoms", "rise_Å": 1.72, "Bader_charge_e": [0.87, 1.16], "change_of_Löwdin_charge_e": 0.06, "back_bonds_an_atom": {"before": 3.0, "kept": 1.0, "broken": 2.0, "new": {"P": 1.0}}, "kept_back_bonds": {"to": "P", "length_Å": [2.509, 2.591], "ICOHP_eV": [-5.07, -4.2], "ICOBI": [0.967, 0.788]}}], "broken_back_bonds_in_the_cell": 4}, "levels_eV": {"about": "The edges are the highest filled and lowest empty levels on the mesh, from the vacuum over the top face. The whole slab's are often states of its untreated back, so the upper half's take only levels with a third or more of their weight above about the starting slab's middle, and can jump by 1 eV or more as a level crosses that share. They are a thin slab's, which may be surface states, and aren't the bulk's ionisation energy or electron affinity.", "edges": {"r²SCAN+rVV10": {"before": {"whole_slab": [-5.41, -4.01], "upper_half": [-5.41, -4.01]}, "after": {"whole_slab": [-6.14, -4.79], "upper_half": [-6.14, -4.78]}}, "HSE06": {"before": {"whole_slab": [-5.6, -3.83], "upper_half": [-5.6, -3.83]}, "after": {"whole_slab": [-6.39, -4.66], "upper_half": [-6.39, -4.64]}}}, "rise_of_the_vacuum_level_over_the_held_atoms'_potential": {"r²SCAN+rVV10": 0.89, "RPBE": 0.88, "rev-vdW-DF2": 0.85, "HSE06": 0.94}}, "other_structures": {"others_that_r²SCAN+rVV10_relaxed_to_within_0.01_to_0.2_eV_a_cell": 0, "some_with_other_sites_or_bonds (which needn't be the next lowest)": [{"r²SCAN+rVV10_energy_above_this_one_eV_a_cell": 0.77, "added_atoms": "4 Br bonded to 1 In. Broken bonds of the surface's own: 3. New ones: 3."}, {"r²SCAN+rVV10_energy_above_this_one_eV_a_cell": 1.36, "added_atoms": "2 Br bonded to 1 In; 2 Br bonded to 1 P. Broken bonds of the surface's own: 0."}]}, "structure": {"about": "Relaxed in r²SCAN+rVV10, in Cartesian Å, and without its 36 deepest atoms.", "cell": [[12.486, 0.0, 0.0], [0.0, 11.772, 0.0], [0.0, 0.0, 28.0]], "added": ["Br 0.42 8.89 13.98", "Br 8.59 10.43 12.52", "Br 3.98 10.32 12.49", "Br 10.09 1.86 10.64"], "others": ["In 1.51 9.56 11.85", "P 10.41 7.57 10.85", "P 6.12 1.72 10.84", "P 6.27 7.59 10.81", "P 1.83 1.24 10.62", "In 7.96 0.07 10.56", "P 2.06 7.40 10.50", "P 0.33 11.40 10.47", "In 4.14 0.24 10.40", "In 8.34 6.34 10.14", "In 4.31 6.25 10.11", "In 12.34 6.23 10.08", "In 10.47 8.90 8.63", "In 6.18 2.86 8.59", "In 1.98 2.74 8.57", "In 6.30 8.84 8.54", "P 4.05 4.32 8.52", "P 8.36 10.36 8.52", "P 0.16 10.32 8.52", "P 4.22 10.30 8.48", "P 8.20 4.47 8.45", "P 12.46 4.36 8.44", "In 2.18 8.79 8.32", "In 10.29 3.08 8.31"]}, "beyond_DFT": {"method": "The RPA is exact exchange and the random-phase approximation's correlation on PBEsol's orbitals, in our DFT code, as single points without spin on the r²SCAN+rVV10 structures, and rSE adds renormalised single excitations. The slabs have one shifted k-point, or 2×2 where that needed a large correction, and 10 Å or more of vacuum, and the response a cutoff of 200 eV, with our DFT code's own corrections for the mesh and that cutoff. A 2×2 mesh moved three such energies by at most 2%, and six with large corrections by 1 to 22% (about 0.02 eV at most). 400 eV moved three on Si(100) by about 1%. These values haven't been checked against measurements.", "k_mesh": "2×2", "reaction": "1/2 Br₂(g) → Br(surface)", "mean_from_the_starting_surface_eV": {"RPA": -1.64, "RPA+rSE": -1.74}}, "run_times": ["r²SCAN+rVV10 relaxation of the starting surface in our DFT code, with other functionals' single points (60 atoms): 1,436 s on 16 vCPUs (AMD EPYC 9755).", "r²SCAN+rVV10 relaxations of a gas in our DFT code, with other functionals' single points, 8 runs (1 to 4 atoms): 29 to 830 s each on 8 vCPUs (AMD EPYC, Intel Xeon).", "relaxations with the treatment undone, on the learned potential PET-MAD-S (1.6): 24 s on 16 vCPUs (AMD EPYC 9755).", "r²SCAN+rVV10 relaxations of the surfaces that products leave behind, in our DFT code, with other functionals' single points (59 atoms): 3,367 s on 16 vCPUs (AMD EPYC).", "HSE06 single points in our DFT code, from r²SCAN+rVV10's states (59 atoms): 3,872 s on 32 vCPUs (AMD EPYC 9755).", "basin hopping on the learned potentials PET-MAD-XS and PET-MAD-S (1.6), 2 runs (64 atoms): 554 to 711 s each on 16 vCPUs (AMD EPYC).", "random changes to structures, with no calculation, 2 runs: 5 s each on 4 vCPUs (AMD EPYC, Intel Xeon).", "relaxations with a learned potential, and not DFT, 5 runs (64 atoms): 1 to 27 s each on one shared H100.", "r²SCAN+rVV10 relaxations of a coverage's candidates in our DFT code, with other functionals' single points, 2 runs (64 atoms): 623 to 4,475 s each on 16 vCPUs (AMD EPYC, Intel Xeon).", "r²SCAN+rVV10 relaxations of the surfaces that products leave behind, in our DFT code, with other functionals' single points (60 atoms): 3,789 s on 32 vCPUs (Intel Xeon 6975P-C).", "HSE06 single points in our DFT code, from r²SCAN+rVV10's states (64 atoms): 123 s on one H100.", "the RPA on PBEsol's orbitals, in our DFT code, 5 runs (2 to 64 atoms): 18 to 355 s each on one H100."]}